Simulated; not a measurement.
{"formula": "Pb2CeMnO6", "space_group": "C2/m", "property": "relaxed structure and formation energy", "method": {"name": "r²SCAN+U (U = 1 eV on Ce and 1.7 eV on Mn)", "program": "dft", "known_error": "On oxides and halides of Ce and uranium in our tests, it missed measured formation enthalpies by 0.04 eV per atom on average."}, "notes": ["A learned potential took the relaxation's first steps, and DFT finished it. No distortion of lower symmetry was looked for, except any that an order of spins or orbitals brings, so the crystal may be unstable against one.", "The values with spin–orbit coupling rest on a further run, with no atom moved and the spins started along c. All the others leave it out. Without spin–orbit coupling, the formation energy of a compound of Pb or Bi is probably too low.", "The hull is built from a list of measured and predicted phases of these elements, in the same method. Most of those were relaxed by a learned potential and then loosely by DFT, which in a few left the potential's cell as it was.", "The energies of the metals with a U, and of O₂, F₂ and Cl₂, each have a shift that is fitted to measured formation enthalpies.", "A label such as O1 counts that element's sites, in the structure's order.", "The formation energy is relative to fcc Pb, Ce's fitted energy, Mn's fitted energy and O₂'s fitted energy.", "Our list of phases has no other structure of this formula, so none was compared.", "Its gap is called direct or indirect in the zone of the magnetic cell, which is twice as large as the crystal's primitive cell and folds its bands.", "The formation energy isn't corrected for spin–orbit coupling.", "In our tests on oxides, the gap in r²SCAN with a U missed measured ones by 0.5 eV on average, and was about as often too wide as too narrow.", "r²SCAN+U can choose the wrong magnetic order, or give one to a crystal that really has none."], "values": {"formation_energy_eV_per_atom": -2.126, "energy_above_hull_meV_per_atom": 119, "band_gap_eV": 1.61, "gap_is_direct": false, "least_direct_gap_eV": 1.62, "density_g_per_cm3": 8.54, "volume_Å3_per_atom": 13.72, "magnetic_order": "antiferromagnetic", "kind_of_order_is_decided_in_this_method": true, "net_moment_μB_per_formula_unit": 0.0, "band_gap_with_spin_orbit_eV": 1.51, "dimensions_of_bonding": 3, "is_polar": false, "nearest_neighbours_Å": {"Mn–O": 1.91, "Ce–O": 2.17, "Pb–O": 2.51}, "neighbours": {"Pb": "7 O at 2.51 to 2.91 Å [3 more O at 3.07 to 3.11 Å]", "Ce": "6 O (2 at 2.17 and 4 at 2.27 Å) [CeO₆ octahedron, angles 83 to 97°]", "Mn": "6 O (2 at 1.91 and 4 at 1.92 Å) [MnO₆ octahedron]", "O1": "1 Mn at 1.91 Å, 1 Ce at 2.17 Å and 3 Pb (1 at 2.86 and 2 at 2.91 Å)", "O2": "1 Mn at 1.92 Å, 1 Ce at 2.27 Å and 2 Pb at 2.51 and 2.59 Å"}, "shortest_distances_of_other_pairs_Å": {"Pb–Mn": 3.39, "Pb–Ce": 3.48, "Pb–Pb": 3.86}, "lowest_mixture_of_other_formulas": [{"formula": "PbMnO3", "space_group": "R-3", "share_of_atoms": 0.5, "formation_energy_eV_per_atom": -1.699, "structure_is_from": "Alexandria"}, {"formula": "CeO2", "space_group": "Fm-3m", "share_of_atoms": 0.3, "formation_energy_eV_per_atom": -3.768, "structure_is_from": "the Materials Project"}, {"formula": "PbO", "space_group": "P4/nmm", "share_of_atoms": 0.2, "formation_energy_eV_per_atom": -1.322, "structure_is_from": "the Materials Project"}], "energy_above_that_mixture_meV_per_atom": 119}, "structure": {"cell": {"a": 9.741, "b": 5.729, "c": 5.949, "beta": 124.26}, "sites": [["Pb", "4i", 0.2396, 0, 0.7086], ["Ce", "2a", 0, 0, 0], ["Mn", "2d", 0, 0.5, 0.5], ["O", "4i", 0.2689, 0, 0.2145], ["O", "8j", 0.0435, 0.264, 0.3189]], "relaxed_in": "r²SCAN+U (U = 1 eV on Ce and 1.7 eV on Mn)", "before_relaxation": {"source": "a calculated one from the Alexandria database", "space_group": "C2/m", "cell": {"a": 9.893, "b": 5.808, "c": 5.966, "beta": 124.45}, "sites": [["Pb", "4i", 0.2415, 0, 0.715], ["Ce", "2a", 0, 0, 0], ["Mn", "2d", 0, 0.5, 0.5], ["O", "4i", 0.2674, 0, 0.2076], ["O", "8j", 0.0429, 0.2637, 0.3152]]}}, "notes_on_the_results": {"notes": ["Through its 7 O, Pb shares edges with 4 Pb, 3 Ce and 3 Mn, and corners with 2 Pb, 1 Ce and 1 Mn. Through its 6 O, Ce shares edges with 6 Pb, and corners with 2 Pb and 6 Mn. Through its 6 O, Mn shares edges with 6 Pb, and corners with 2 Pb and 6 Ce.", "Occupations of the f and d shells' natural orbitals, out of 1 for each spin, with U = 1 eV on Ce and 1.7 eV on Mn: Ce, 0.12, 0.10, 0.09, 0.05 × 2, 0.04, 0.01 in both spins; Mn, majority 0.99 × 3, 0.49, 0.48 and minority 0.32 × 2, 0.13, 0.12 × 2."]}, "run_times": {"relaxation_and_ground_state": ["The learned potential PET-OMat, first guess at the structure, which DFT may not use (10 atoms): 11 s on 4 vCPUs (AMD EPYC).", "r²SCAN+U single point, 7 runs: from 22 s (10 atoms, 72 k-points, spin-polarised, light settings) to 72 s (10 atoms, 4×4×4 k-mesh, light settings) on 4 vCPUs (Intel Xeon), summing to 4.0 min.", "r²SCAN+U single point, 5 runs (spin-polarised): from 8 s (20 atoms, 32 k-points, light settings) to 51 s (20 atoms, 192 k-points) on 16 vCPUs, summing to 2.0 min.", "r²SCAN+U relaxation (10 atoms, 4×4×4 k-mesh, spin-polarised, 9 steps): 48 s on 16 vCPUs (AMD EPYC).", "r²SCAN+U single point with band energies, 3 runs (20 atoms, spin-polarised): from 18 s (24 k-points, bands at 11 k-points) to 90 s (192 k-points, bands at 86 k-points) on 16 vCPUs, summing to 2.3 min.", "r²SCAN+U+SOC single point with band energies (20 atoms, 24 k-points, bands at 11 k-points): 78 s on 16 vCPUs (AMD EPYC).", "Together these used 2.0 vCPU-hours."]}}